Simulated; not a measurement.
{"formula": "NaCrF6", "space_group": "Pnma", "property": "electric field gradients and quadrupole couplings", "method": {"name": "r²SCAN+U (U = 1 eV on Cr)", "program": "dft", "known_error": "In our tests on 74 crystals, none a known magnet or with a U, 83 quadrupole couplings lay typically 10% from the measured ones, but small ones can be far off, and in four salts with nearly degenerate d orbitals Fe's Mössbauer splittings were mostly 1.6 to 3 times too large."}, "notes": ["The gradients are for atoms at rest. Vzz is the tensor's principal value of largest size. A coupling is the size of eQVzz/h, for the isotope's tabulated quadrupole moment Q (Stone, IAEA, INDC(NDS)-0833, 2021). A site's number counts its element's sites in the structure's order.", "The gradients are those of the magnetic state, whose order, uneven filling of the orbitals or slight distortion can give a site a gradient or an asymmetry that the structure's symmetry forbids. Where it makes a site's atoms differ, the largest is given. An NQR line leaves out the hyperfine field of that order, which would split it.", "The remaining notes are on the crystal's structure and ground state.", "In our tests on five chlorides and bromides, the gap in r²SCAN with a U was up to 1.5 eV too narrow. We have tested no fluoride, whose gap may be several eV too narrow.", "r²SCAN+U can choose the wrong magnetic order, or give one to a crystal that really has none."], "caution": "The crystal's structure or ground state is in some doubt; see the notes after the results.", "structure": {"cell": {"a": 9.417, "b": 5.836, "c": 7.603}, "sites": [["Na", "4c", 0.0028, 0.25, 0.1651], ["Cr", "4c", 0.23, 0.25, 0.6169], ["F", "4c", 0.1653, 0.25, 0.4003], ["F", "4c", 0.305, 0.25, 0.8217], ["F", "8d", 0.1072, 0.0339, 0.6749], ["F", "8d", 0.1419, 0.5365, 0.0494]], "relaxed_in": "r²SCAN+U (U = 1 eV on Cr)", "starting_structure": "a calculated one from the Materials Project"}, "values": {"sites": {"Na": {"Vzz_1e21_V_per_m2": -0.49, "asymmetry": 0.74, "Vzz_axis": "along b", "isotope": "23Na", "quadrupole_coupling_size_MHz": 1.23, "highest_NQR_line_MHz": 0.669}, "Cr": {"Vzz_1e21_V_per_m2": 9.67, "asymmetry": 0.22, "isotope": "53Cr", "quadrupole_coupling_size_MHz": 35.1, "highest_NQR_line_MHz": 17.7}, "F1": {"Vzz_1e21_V_per_m2": 8.62, "asymmetry": 0.03}, "F2": {"Vzz_1e21_V_per_m2": 7.45, "asymmetry": 0.11}, "F3": {"Vzz_1e21_V_per_m2": 10.8, "asymmetry": 0.76}, "F4": {"Vzz_1e21_V_per_m2": 10.9, "asymmetry": 0.41}}}, "ground_state": {"method": "r²SCAN+U", "program": "dft", "energy_above_hull_meV_per_atom": 0, "magnetic_order": "ferromagnetic", "kind_of_order_is_decided_in_this_method": false}, "notes_on_the_results": {"notes": ["The remaining notes are on the crystal's structure and ground state.", "The magnetic order is undecided, since the lowest states are too close to rank with confidence.", "The gap depends on the order: in r²SCAN+U and on the same k-points, another state, with opposed spins and no net moment, has a gap that is 0.13 eV wider.", "The electrons with a U may settle in several states, and this is the lowest that a search found in this cell."]}, "run_times": {"this_property": ["r²SCAN+U single point with electric field gradients (32 atoms, 90 k-points, spin-polarised): 70 s on 16 vCPUs (AMD EPYC)."]}}